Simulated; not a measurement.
{"formula": "Ge5Si11", "space_group": "Cm", "property": "point defect", "of": {"defect": "Ge vacancy", "site": ["Ge", "2a", 0.8702, 0, 0.0582]}, "method": {"name": "r²SCAN supercell at one k-point, searched from several starting structures in PBEsol, corrected for its size, and set against HSE06's band edges", "program": "VASP 6.6.1, with our DFT code for the band edges and the permittivity, and pydefect 0.10.1 for the correction"}, "caution": "Some of these results are doubtful; see the notes after them.", "structure": {"cell": {"a": 27.809, "b": 3.895, "c": 13.492, "beta": 113.83}, "sites": [["Ge", "2a", 0, 0, 0], ["Ge", "2a", 0.028, 0, 0.3565], ["Ge", "2a", 0.1241, 0, 0.4375], ["Ge", "2a", 0.4036, 0, 0.1725], ["Ge", "2a", 0.528, 0, 0.6073], ["Ge", "2a", 0.6534, 0, 0.0443], ["Ge", "2a", 0.7478, 0, 0.6263], ["Ge", "2a", 0.7795, 0, 0.4808], ["Ge", "2a", 0.8702, 0, 0.0582], ["Ge", "2a", 0.9038, 0, 0.9169], ["Si", "2a", 0.0295, 0, 0.8557], ["Si", "2a", 0.1222, 0, 0.9321], ["Si", "2a", 0.1537, 0, 0.7935], ["Si", "2a", 0.1549, 0, 0.2944], ["Si", "2a", 0.2475, 0, 0.3697], ["Si", "2a", 0.2467, 0, 0.8731], ["Si", "2a", 0.279, 0, 0.2312], ["Si", "2a", 0.2797, 0, 0.7366], ["Si", "2a", 0.372, 0, 0.3137], ["Si", "2a", 0.3721, 0, 0.8071], ["Si", "2a", 0.4039, 0, 0.6694], ["Si", "2a", 0.497, 0, 0.7498], ["Si", "2a", 0.4976, 0, 0.2463], ["Si", "2a", 0.5304, 0, 0.1109], ["Si", "2a", 0.623, 0, 0.1881], ["Si", "2a", 0.6228, 0, 0.6863], ["Si", "2a", 0.6539, 0, 0.5482], ["Si", "2a", 0.7482, 0, 0.1236], ["Si", "2a", 0.7762, 0, 0.9805], ["Si", "2a", 0.8741, 0, 0.5619], ["Si", "2a", 0.9033, 0, 0.4206], ["Si", "2a", 0.9959, 0, 0.4966]], "relaxed_in": "r²SCAN", "starting_structure": "a calculated one from the Open Quantum Materials Database"}, "values": {"host_band_gap_eV": 1.05, "stable_charges": [0, -1, -2], "transition_levels": [{"charges": "0/-1", "above_valence_band_eV": 0.57, "below_conduction_band_eV": 0.48}, {"charges": "-1/-2", "above_valence_band_eV": 0.93, "below_conduction_band_eV": 0.12}], "formation_energy_with_fermi_level_at_valence_band_top_eV": {"+2": 4.0, "+1": 3.49, "0": 3.24, "-1": 3.8, "-2": 4.73, "-3": 6.2}, "formation_energy_with_fermi_level_in_mid_gap_eV": 3.24, "growth_for_these_energies": {"favours_the_defect": "most", "chemical_potentials_from_elements_at_0_K_eV": {"Ge": 0.0}, "in_equilibrium_with": ["the phases into which the crystal would decompose, in its place", "elemental Ge"]}, "capture_of_a_carrier": {"charge_before": -1, "captures": "hole", "zero_phonon_line_eV": 0.57, "relaxation_energy_eV": 0.17, "mean_phonon_energy_meV": 22, "huang_rhys_factor": 7.5, "classical_barrier_to_nonradiative_capture_eV": 0.24, "emission_peak_if_radiative_eV": 0.4, "emission_width_at_300_K_eV": 0.23}}, "ground_state": {"method": "r²SCAN", "program": "our DFT code", "energy_above_hull_meV_per_atom": 7, "magnetic_order": "none"}, "notes_on_the_results": {"notes": ["Charges from +2 to −4 were calculated, in a supercell of 96 atoms whose images lie 11.7 Å apart. There, at one mean-value k-point, away from Γ, VASP relaxed 26 defect structures with PBEsol, and then, with r²SCAN, the best at each charge that the defect held. A relaxation stops, often at its first step in the second functional, once it is predicted to gain under 4 meV more in the first or 8 meV in the second, and that gain is counted. One that runs out of steps may have up to 50 meV left. The size correction (after Kumagai and Oba) uses a static permittivity of 12.6 to 12.7 by axis. Of three sites it is on the one that is lowest at a charge of 0, by 0.39 and 0.74 eV in PBEsol. Its other charges were started only there, and on another site its levels may differ. Of the ten sites that Ge has, only three were calculated.", "Aligned by the mean electrostatic potential, HSE06's valence-band top lies 0.22 eV below r²SCAN's, and its conduction-band bottom 0.11 eV above r²SCAN's, whose gap is 0.72 eV with the supercell's settings. Unless it is said below, a deep level stays put while those edges move, so its depth changes by that edge's shift.", "No positive state was found to be stable in the gap (though the crossing (+1/0) lies only 0.25 eV inside the valence band).", "At a charge of 0, with two unpaired electrons and 57% of the atoms' spin on one Si and two Ge, its nearest Si (at first 2.39 Å away) moves about 0.05 Å inwards, and its 3 nearest Ge (at first 2.43 Å away) move about 0.25 Å inwards. At a charge of −1, with one unpaired electron and 43% of the atoms' spin on one Si, its nearest Si (at first 2.39 Å away) moves about 0.15 Å inwards, and its 3 nearest Ge (at first 2.43 Å away) move about 0.35 Å inwards. At a charge of −2, its nearest Si (at first 2.39 Å away) moves about 0.3 Å inwards, and its 3 nearest Ge (at first 2.43 Å away) move about 0.4 Å inwards.", "These energies put the crystal 7 meV per atom above its competing phases of other formulas, which is within the functional's error, so it is taken as level with them, which narrows the chemical potentials' range or fixes them.", "At a charge of −1 the defect can capture a hole from the valence-band top, which frees 0.57 eV. The atoms then move, by 2.8 amu^½ Å in mass-weighted distance, and give 0.17 eV to phonons, so the emission peaks at 0.40 eV. By the forces that set off that motion, the phonons' mean energy is 22 meV, and so the Huang–Rhys factor is 7.5. That makes the band 0.14 eV wide at half its height in the cold, and 0.23 eV at 300 K. The two states' parabolas cross 0.24 eV up, which is the classical barrier to capture without light. Any error in HSE06's gap passes into these energies. Stiff modes rule the phonons' mean energy, so the Huang–Rhys factor is a lower bound. In our tests in GaN, this method's emission peaks were 0.15 to 0.9 eV too low.", "The spin isn't settled, since with no unpaired electrons the charge of 0 lies only about 0.03 eV higher than with two; and with three unpaired electrons the charge of −1 lies only about 0.07 eV higher than with one; and with two unpaired electrons the charge of −2 lies only about 0.12 eV higher than with none. That near the conduction-band bottom, and at so high a charge, (−1/−2) may not lie in the gap at all, given the error of the correction for the cell's size.", "With the Fermi level at the valence-band top, the formation energy is 7.95 eV at a charge of −4. By these runs that charge is never stable, and in a larger cell the defect may not keep it.", "At a charge of +2, +1 and −3, where it isn't stable, the last carriers may be the band's own, which only so small a cell holds near the defect. Each charge's spin was chosen at a k-point that splits degenerate levels, and in PBEsol unless another came close there, so a higher one may be the true one.", "The remaining notes are on the crystal's structure and ground state.", "At its size, the gap in r²SCAN is typically 20 to 40% too narrow, by our tests, and can be under half the real one."], "on_the_method": {"known_error": "This sort of defect wasn't checked systematically, but donors' levels deeper than 0.1 eV were 0.4 eV from measured ones on average, and anion vacancies' 0.6 eV; formation energies were 0.5 eV off for Schottky and Frenkel pairs, nearly all in halides, and a like calculation of neutral oxygen vacancies was 0.8 eV off."}}, "run_times": {"this_property": ["Our DFT code, r²SCAN single point (32 atoms, 20 k-points): 22 s on 4 vCPUs (AMD EPYC).", "Our DFT code, HSE06 single point with band energies (32 atoms, 20 k-points, bands at 3 k-points): 5.2 min on 32 vCPUs (AMD EPYC).", "Our DFT code, r²SCAN single point with band energies (32 atoms, 48 k-points, bands at 4 k-points): 17 s on 16 vCPUs (AMD EPYC).", "Our DFT code, r²SCAN DFPT Γ-point phonons, permittivity and Born charges with their ground state (32 atoms, 80 k-points, further k-points of its own for the field's response): 23 min on 16 vCPUs (AMD EPYC).", "pydefect, finite-size charge corrections, 29 runs: 3 to 4 s each on 4 vCPUs (AMD EPYC), summing to 93 s.", "Its runs, timed or not, include those on the perfect crystal, and any on an element, but not those behind its hull of competing phases."]}}